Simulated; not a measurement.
{"formula": "CaAs", "space_group": "P-62m", "property": "point defect", "of": {"defect": "N on As's site", "site": ["As", "2e", 0, 0, 0.2879]}, "method": {"name": "r²SCAN+rVV10 supercell at one k-point, searched from several starting structures in PBEsol, corrected for its size, and set against HSE06's band edges", "program": "VASP 6.6.1, with our DFT code for the band edges and the permittivity, and pydefect 0.10.1 for the correction", "known_error": "This sort of defect wasn't checked systematically, but donors' levels deeper than 0.1 eV were 0.4 eV from measured ones on average, and anion vacancies' 0.6 eV; formation energies were 0.5 eV off for Schottky and Frenkel pairs, nearly all in halides, and a like calculation of neutral oxygen vacancies was 0.8 eV off; those tests had no host whose gap r²SCAN closes."}, "notes": ["N₂ is taken as no richer than at 1000 K and 1 bar, and all else is at 0 K.", "An electron that might trap itself beside it wasn't sought. Only the nearest neighbours are listed, so longer bonds may be left out."], "caution": "The crystal's structure or ground state is in some doubt; see the notes after the results.", "values": {"host_band_gap_eV": 0.39, "stable_charges": [0], "transition_levels": [], "formation_energy_with_fermi_level_at_valence_band_top_eV": {"0": 2.28, "-1": 2.83, "-2": 3.45}, "formation_energy_with_fermi_level_in_mid_gap_eV": 2.28, "growth_for_these_energies": {"favours_the_defect": "most", "chemical_potentials_from_elements_at_0_K_eV": {"N": -1.03, "As": -0.63}, "in_equilibrium_with": ["N₂ gas at 1000 K and 1 bar", "solid Ca₅As₄ (structure by analogy)"]}}, "structure": {"cell": {"a": 7.831, "c": 5.884}, "sites": [["Ca", "3f", 0.3156, 0, 0], ["Ca", "3g", 0.6496, 0, 0.5], ["As", "2e", 0, 0, 0.2879], ["As", "4h", "1/3", "2/3", 0.2171]], "relaxed_in": "r²SCAN+rVV10", "starting_structure": "a measured one from the Crystallography Open Database"}, "ground_state": {"method": "r²SCAN+rVV10", "program": "our DFT code", "energy_above_hull_meV_per_atom": 0, "magnetic_order": "none"}, "notes_on_the_results": {"notes": ["Charges from +2 to −2 were calculated, in a supercell of 48 atoms whose images lie 9.8 Å apart. There, at one mean-value k-point, away from Γ, VASP relaxed 18 defect structures with PBEsol, and then, with r²SCAN+rVV10, the best at each charge that the defect held. A relaxation stops, often at its first step in the second functional, once it is predicted to gain under 4 meV more in the first or 8 meV in the second, and that gain is counted. One that runs out of steps may have up to 50 meV left. The size correction (after Kumagai and Oba) uses a static permittivity of 9.9 to 18.8 by axis. That permittivity may not be converged. Of two sites it is on the one that is lowest at a charge of 0, by 0.02 eV in PBEsol. Its other charges were started only there, and on another site its levels may differ.", "Aligned by the mean electrostatic potential, HSE06's valence-band top lies 0.15 eV below r²SCAN+rVV10's, and its conduction-band bottom 0.18 eV above r²SCAN+rVV10's, whose gap is 0.06 eV with the supercell's settings. Unless it is said below, a deep level stays put while those edges move, so its depth changes by that edge's shift.", "The defect is neutral at every Fermi level, with no level in the gap. No negative state was found to be stable in the gap (though the crossing (0/−1) lies only 0.16 eV inside the conduction band).", "At a charge of 0, it has 1 As at 1.99 Å and 4 Ca at 2.29 to 2.92 Å, where As had 1 As at 2.50 Å and 6 Ca at 3.01 Å (of which 2 Ca are now 3.54 to 3.97 Å away), and lies 0.7 Å off the site.", "At a charge of −2 it or the atoms near it can rearrange, but the best such structure that was found misses being stable by 0.39 eV where it comes nearest: it has 5 Ca at 2.38 to 2.59 Å, where As had 1 As at 2.50 Å and 6 Ca at 3.01 Å (of which 1 Ca is now 3.33 Å away and 1 As is now 3.16 Å away), and lies 0.5 Å off the site.", "The remaining notes are on the crystal's structure and ground state.", "Learned potentials relaxed some other structures of this formula and put them higher, and DFT didn't calculate them, so one may still be lower.", "In r²SCAN+rVV10, a gap as narrow as this crystal's is often half the real one, or less."]}, "run_times": {"this_property": ["Our DFT code, r²SCAN single point, 2 runs (12 atoms): 14 s (36 k-points) and 25 s (441 k-points) on 4 vCPUs (AMD EPYC).", "Our DFT code, r²SCAN single point with band energies (12 atoms, 96 k-points, bands at 65 k-points): 18 s on 16 vCPUs (AMD EPYC).", "Our DFT code, r²SCAN single point with band energies, 2 runs (12 atoms, 96 k-points): 14 s (bands at 6 k-points) and 22 s (bands at 12 k-points) on 4 vCPUs (AMD EPYC).", "Our DFT code, HSE06 single point with band energies (12 atoms, 80 k-points, bands at 2 k-points): 1.9 min on 16 vCPUs (Intel Xeon).", "Our DFT code, r²SCAN single point with band energies (12 atoms, 80 k-points, bands at 4 k-points): 22 s on 4 vCPUs (Intel Xeon).", "Our DFT code, r²SCAN DFPT Γ-point phonons, permittivity and Born charges with their ground state (12 atoms, 96 k-points, 1,400-point k-mesh for the density and further k-points of its own for the field's response): 6.0 min on 16 vCPUs (Intel Xeon).", "pydefect, finite-size charge corrections, 16 runs: 2 s each on 4 vCPUs (AMD EPYC), summing to 32 s.", "Its runs, timed or not, include those on the perfect crystal, and any on an element, but not those behind its hull of competing phases."]}}